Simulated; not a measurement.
{"formula": "Y6UO12", "space_group": "R-3", "property": "infrared spectrum", "method": {"name": "r²SCAN, from the harmonic vibrations at Γ and the Born charges", "program": "dft", "known_error": "In our tests of r²SCAN on 200 measured infrared and Raman lines of 41 crystals, half of the frequencies were within 1.6% and nine in ten within 7%, soft ones worst, but no intensity was compared with a measurement."}, "notes": ["By symmetry, the optical modes are 9Ag + 9Eg, seen in Raman spectra alone; and 9Au + 9Eu, seen in infrared spectra alone.", "Only a few kinds of bond are examined in naming a mode's motion, so it may also stretch others.", "The lines are at their harmonic, transverse frequencies. Stability away from Γ wasn't calculated. Intensities are areas, averaged over directions and for a mole of the formula as it's written. A relative one has the largest as 100, and is null where symmetry forbids the line. Brackets give the direction of the field that is absorbed. Only the main shares of the kinetic energy are given.", "In our test on UO₂F₂, two programs' U–O stretches differed by 5 to 7%.", "The values leave out spin–orbit coupling.", "The remaining notes are on the crystal's structure and ground state.", "Where empty 5f levels set the gap, that in r²SCAN can be far narrower than a hybrid functional's, and we haven't tested it against measurement.", "With spin–orbit coupling a gap in r²SCAN is usually too narrow, so it needn't be nearer the real one than the gap without."], "caution": "Some of these results are doubtful; see the notes after them.", "structure": {"cell": {"a": 9.945, "c": 9.373}, "sites": [["Y", "18f", 0.0376, 0.2511, 0.6417], ["U", "3a", 0, 0, 0], ["O", "18f", 0.03, 0.2205, 0.3978], ["O", "18f", 0.0358, 0.1958, 0.887]], "relaxed_in": "r²SCAN", "starting_structure": "a calculated one from the Materials Project"}, "values": {"infrared_active_lines": 18, "strongest_line_cm-1": 338, "its_intensity_km_per_mol": 3793, "total_intensity_km_per_mol": 17317, "highest_polar_longitudinal_frequency_cm-1": 670, "lines": [{"frequency_cm-1": 115, "symmetry": "Eg", "relative_intensity": null, "raman_active": true, "kinetic_energy": "Y 85%"}, {"frequency_cm-1": 123, "symmetry": "Eu (⊥ c)", "relative_intensity": 10, "raman_active": false, "kinetic_energy": "Y 44%, U 35%, O 21%"}, {"frequency_cm-1": 129, "symmetry": "Au (∥ c)", "relative_intensity": 3, "raman_active": false, "kinetic_energy": "Y 66%, U 29%"}, {"frequency_cm-1": 142, "symmetry": "Au (∥ c)", "relative_intensity": 0, "raman_active": false, "kinetic_energy": "Y 51%, U 33%, O 15%"}, {"frequency_cm-1": 150, "symmetry": "Ag", "relative_intensity": null, "raman_active": true, "kinetic_energy": "Y 79%, O 21%"}, {"frequency_cm-1": 161, "symmetry": "Eg", "relative_intensity": null, "raman_active": true, "kinetic_energy": "Y 90%"}, {"frequency_cm-1": 162, "symmetry": "Ag", "relative_intensity": null, "raman_active": true, "kinetic_energy": "Y 95%"}, {"frequency_cm-1": 169, "symmetry": "Eu (⊥ c)", "relative_intensity": 12, "raman_active": false, "kinetic_energy": "Y 69%, O 26%"}, {"frequency_cm-1": 198, "symmetry": "Ag", "relative_intensity": null, "raman_active": true, "kinetic_energy": "Y 73%, O 27%"}, {"frequency_cm-1": 217, "symmetry": "Eg", "relative_intensity": null, "raman_active": true, "kinetic_energy": "O 66%, Y 34%"}, {"frequency_cm-1": 221, "symmetry": "Eu (⊥ c)", "relative_intensity": 9, "raman_active": false, "kinetic_energy": "Y 77%, O 16%"}, {"frequency_cm-1": 229, "symmetry": "Au (∥ c)", "relative_intensity": 8, "raman_active": false, "kinetic_energy": "Y 61%, O 37%"}, {"frequency_cm-1": 255, "symmetry": "Eu (⊥ c)", "relative_intensity": 0, "raman_active": false, "kinetic_energy": "O 58%, Y 31%"}, {"frequency_cm-1": 261, "symmetry": "Au (∥ c)", "relative_intensity": 24, "raman_active": false, "kinetic_energy": "O 54%, Y 45%"}, {"frequency_cm-1": 281, "symmetry": "Ag", "relative_intensity": null, "raman_active": true, "kinetic_energy": "O 56%, Y 44%"}, {"frequency_cm-1": 281, "symmetry": "Eg", "relative_intensity": null, "raman_active": true, "kinetic_energy": "Y 63%, O 37%"}, {"frequency_cm-1": 319, "symmetry": "Eg", "relative_intensity": null, "raman_active": true, "kinetic_energy": "O 85%", "motion": "stretches Y–O"}, {"frequency_cm-1": 329, "symmetry": "Au (∥ c)", "relative_intensity": 41, "raman_active": false, "kinetic_energy": "O 89%", "motion": "stretches Y–O"}, {"frequency_cm-1": 333, "symmetry": "Ag", "relative_intensity": null, "raman_active": true, "kinetic_energy": "O 98%", "motion": "stretches Y–O"}, {"frequency_cm-1": 338, "symmetry": "Eu (⊥ c)", "relative_intensity": 100, "raman_active": false, "kinetic_energy": "O 89%", "motion": "stretches Y–O"}, {"frequency_cm-1": 363, "symmetry": "Eu (⊥ c)", "relative_intensity": 46, "raman_active": false, "kinetic_energy": "O 87%"}, {"frequency_cm-1": 364, "symmetry": "Au (∥ c)", "relative_intensity": 26, "raman_active": false, "kinetic_energy": "O 93%", "motion": "stretches Y–O"}, {"frequency_cm-1": 371, "symmetry": "Eg", "relative_intensity": null, "raman_active": true, "kinetic_energy": "O 96%", "motion": "stretches Y–O"}, {"frequency_cm-1": 372, "symmetry": "Ag", "relative_intensity": null, "raman_active": true, "kinetic_energy": "O 99%", "motion": "stretches Y–O"}, {"frequency_cm-1": 392, "symmetry": "Eg", "relative_intensity": null, "raman_active": true, "kinetic_energy": "O 96%", "motion": "stretches Y–O"}, {"frequency_cm-1": 397, "symmetry": "Au (∥ c)", "relative_intensity": 16, "raman_active": false, "kinetic_energy": "O 93%", "motion": "stretches Y–O"}, {"frequency_cm-1": 403, "symmetry": "Eu (⊥ c)", "relative_intensity": 86, "raman_active": false, "kinetic_energy": "O 91%", "motion": "stretches Y–O"}, {"frequency_cm-1": 445, "symmetry": "Ag", "relative_intensity": null, "raman_active": true, "kinetic_energy": "O 98%", "motion": "stretches Y–O"}, {"frequency_cm-1": 481, "symmetry": "Au (∥ c)", "relative_intensity": 7, "raman_active": false, "kinetic_energy": "O 98%", "motion": "stretches Y–O"}, {"frequency_cm-1": 501, "symmetry": "Eg", "relative_intensity": null, "raman_active": true, "kinetic_energy": "O 98%"}, {"frequency_cm-1": 503, "symmetry": "Ag", "relative_intensity": null, "raman_active": true, "kinetic_energy": "O 98%", "motion": "stretches Y–O"}, {"frequency_cm-1": 515, "symmetry": "Eu (⊥ c)", "relative_intensity": 31, "raman_active": false, "kinetic_energy": "O 95%", "motion": "stretches Y–O and U–O"}, {"frequency_cm-1": 564, "symmetry": "Eu (⊥ c)", "relative_intensity": 26, "raman_active": false, "kinetic_energy": "O 96%", "motion": "stretches Y–O"}, {"frequency_cm-1": 565, "symmetry": "Au (∥ c)", "relative_intensity": 13, "raman_active": false, "kinetic_energy": "O 96%", "motion": "stretches Y–O and U–O"}, {"frequency_cm-1": 611, "symmetry": "Eg", "relative_intensity": null, "raman_active": true, "kinetic_energy": "O 98%", "motion": "stretches Y–O"}, {"frequency_cm-1": 729, "symmetry": "Ag", "relative_intensity": null, "raman_active": true, "kinetic_energy": "O 100%", "motion": "stretches U–O and Y–O"}]}, "ground_state": {"method": "r²SCAN", "program": "dft", "energy_above_hull_meV_per_atom": 0, "magnetic_order": "none"}, "notes_on_the_results": {"notes": ["The second strongest line, at 403 cm⁻¹, is 86% as strong as the strongest, so a small error could make them change places.", "The Born charges, as means over directions and each element's atoms, are 3.84 for Y, 5.71 for U and −2.40 for O. A line's dipole needn't follow from the mean Born charges, since their principal values run from −3.78 to −1.37 for O."]}, "run_times": {"this_property": ["r²SCAN DFPT Γ-point phonons, permittivity and Born charges with their ground state (19 atoms, 4×4×4 k-mesh, 4×4×4 k-mesh for the field's response in a reduced basis): 7.4 min on 16 vCPUs (AMD EPYC)."]}}